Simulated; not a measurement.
{"material": "GaN with Fe on 16.7% of the cation sites, stress-free", "series": ["GaN with 8 X on cation sites, in a cell of 48 formula units, stress-free: the element X changes", "GaN with n Fe on cation sites, in a cell of 48 formula units, stress-free: the number n changes"], "method": "Plane-wave PAW DFT in our DFT code, with static nuclei, in a neutral periodic cell of 48 formula units, Ga40Fe8N48. Structures were searched with the learned potential PET-MAD, which also proposed the steps, and relaxed on r²SCAN+rVV10's forces at the k-point (¼, ¼, ¼). Values in r²SCAN, PBEsol and LDA are each relaxed again in that functional, on its own lattice, and HSE06's are single points on the r²SCAN+rVV10 structures. Energies, gaps and charges are taken on four k-points that include Γ, after a search for lower electronic states, which also tries spin in the main method, and in the others if the gap is narrow. A gap is between the last filled and the first empty level there, a defect's included. The smooth cutoff is centred at 570 eV, or 510 eV in HSE06. The cell's size and c/a are free, and it keeps its hexagonal shape. The cations are in one fixed quasi-random arrangement. The moments of Fe start high and parallel, and there is no Hubbard U. The search for lower states seldom changes that order, though opposed moments can lie lower, and by unlike amounts in different structures. Coordinations are Hoppe's effective ones, with their weighted bond lengths. The dopants' and vacancies' sites aren't searched again in the reversed state, so it can differ in energy. Uniform reversal is a climbing elastic band on which the columns of atoms along c are held in step. The atoms are otherwise free. A barrier is its top over the starting state. That top wasn't tested for a second unstable direction, so a lower way may lie beside it. The polarisation is half the charge that a reversal moves along c, by Berry phases. Those phases, and the images' and the reversed state's energies, are at (¼, ¼, ¼). The steepest slope is the field along c at which the band's own path would run downhill throughout. Nothing is relaxed in a field, so it only estimates the intrinsic coercive field. Real films switch by nuclei and moving walls, at lower fields. The free path holds no atoms, and its barrier depends on the cell's size. It was searched with PET-MAD, on which its way between the saddles rests. The other methods have only the saddle that is highest in the main one.", "known_errors": ["The checks against measurements give mean differences, for r²SCAN+rVV10 unless another method is named. Our marks were set beforehand. A value's is in brackets, and changes between compositions or stresses have to be within 50% of their size, with 80% going the right way.", "The polarisation, against the remanent one of AlScN, AlBN, AlYN, AlGdN, GaScN and ZnMgO films: 7% off on 15 values (mark 10%); the changes are 37% off; 6 of 6 go the right way. This met our marks.", "The steepest slope of a uniform reversal's energy against its polarisation, in stress-free cells, against alloy films' coercive fields: 4.0 times as large on 9 values (mark 50%). This missed our marks. In clamped AlScN it's 6 times. Films switch by nuclei and moving walls.", "That slope's relative changes, against those of coercive fields: the changes are 39% off; 12 of 14 go the right way. This met our marks.", "Barriers have no measured values. Other dopants weren't checked, nor the effects of vacancies.", "VASP's r²SCAN+rVV10 differs by 1% on 6 barriers (of 228 meV per formula unit on average).", "In undoped crystals, on 24 barriers (of 409 meV per formula unit on average), the differences from the RPA are 3% for r²SCAN+rVV10, 4% for r²SCAN, 8% for PBEsol, 4% for LDA and 2% for HSE06.", "The free path is searched twice, the second time harder, and the lower sound one is kept. ", "Our DFT code warns that the Berry phases' mesh is coarse, but 2×2×4 k-points changed 7 polarisations by 0.2% at most.", "Another quasi-random arrangement of the dopants changed 12 uniform barriers by 4% on average, and 19 meV per formula unit at most."], "doubts": ["Some of these results are doubtful; see the notes after them."], "starting_state": {"r²SCAN+rVV10": {"a_A": 3.187, "c_A": 5.181, "c_over_a": 1.626, "mean_u": 0.377, "least_and_most_buckling_of_a_column_A": [0.62, 0.64], "volume_per_cation_site_A3": 22.78, "by_element": {"Ga": {"coordination": 4.0, "bond_A": 1.945, "bader_charge_e": 1.67}, "Fe": {"coordination": 4.0, "bond_A": 1.967, "bader_charge_e": 1.55}, "N": {"coordination": 4.0, "bond_A": 1.948, "bader_charge_e": -1.65}}, "moment_muB": 40.0}, "gap_eV": {"r²SCAN+rVV10": 0.86, "HSE06": 2.32}}, "uniform_reversal": {"by the layered hexagonal structure": {"motion": "Each buckled layer flattens, and buckles the other way.", "no_polarisation": {"r²SCAN+rVV10": "The Berry phase's branch couldn't be followed from one image to the next.", "r²SCAN": "The Berry phase's branch couldn't be followed from one image to the next.", "PBEsol": "The gap falls under 0.15 eV on this route."}, "r²SCAN+rVV10": {"images": {"largest_force_left_eV_per_A": 0.03}}, "top": {"r²SCAN+rVV10": {"a_A": 3.324, "c_A": 4.643, "c_over_a": 1.397, "mean_u": 0.5, "least_and_most_buckling_of_a_column_A": [0.0, 0.0], "volume_per_cation_site_A3": 22.21, "by_element": {"Ga": {"coordination": 3.6, "bond_A": 1.949, "bader_charge_e": 1.71}, "Fe": {"coordination": 3.8, "bond_A": 1.986, "bader_charge_e": 1.55}, "N": {"coordination": 3.7, "bond_A": 1.955, "bader_charge_e": -1.68}}, "moment_muB": 40.0}, "gap_eV": {"r²SCAN+rVV10": 0.45, "HSE06": 1.76}}}}, "lowest_free_path_found": {"search": "PET-MAD relaxed 10 paths, towards 1 reversed state. The one that was kept, by its r²SCAN+rVV10 top, began as the route by the layered hexagonal structure, taken as a moving front. It has 21 high summits in PET-MAD, of which r²SCAN+rVV10 refined 1.", "r²SCAN+rVV10": {"barrier_eV_per_cell": 5.49, "barrier_over_the_lowest_uniform_one": 0.28, "columns_at_the_top": {"under a fifth of the way": 7, "on their way": 1, "over four fifths of the way": 16}}, "top": {"r²SCAN+rVV10": {"a_A": 3.204, "c_A": 5.248, "c_over_a": 1.638, "mean_u": 0.5453, "least_and_most_buckling_of_a_column_A": [-0.67, 0.68], "volume_per_cation_site_A3": 23.33, "by_element": {"Ga": {"coordination": 3.9, "bond_A": 1.941, "bader_charge_e": 1.67}, "Fe": {"coordination": 4.0, "bond_A": 1.967, "bader_charge_e": 1.54}, "N": {"coordination": 3.9, "bond_A": 1.945, "bader_charge_e": -1.65}}, "moment_muB": 40.0}, "gap_eV": {"r²SCAN+rVV10": 0.64, "HSE06": 2.13}}}, "r²SCAN+rVV10_structure_at_the_top_by_the_layered_hexagonal_structure": {"cell_A": [[9.971, 0.0, 0.0], [0.0, 11.513, 0.0], [0.0, 0.0, 9.285]], "fractional_positions": {"Ga": "0.0009 0.9998 0.9696; 0.1667 0.2497 0.9685; 0.0002 0.1657 0.2190; 0.1677 0.4157 0.2210; 0.9980 0.9997 0.4690; 0.1649 0.2496 0.4700; 0.9987 0.1668 0.7196; 0.1647 0.4157 0.7177; 0.0009 0.5000 0.9710; 0.1678 0.7501 0.9694; 0.0016 0.6678 0.2193; 0.1667 0.9178 0.2204; 0.9984 0.4998 0.4674; 0.1659 0.7505 0.4691; 0.9995 0.6666 0.7191; 0.1652 0.9175 0.7181; 0.3324 0.0000 0.9680; 0.4991 0.2509 0.9674; 0.3329 0.1669 0.2208; 0.4976 0.4146 0.2207; 0.5016 0.2496 0.4710; 0.3329 0.1657 0.7175; 0.3324 0.4999 0.9645; 0.4985 0.7494 0.9730; 0.4994 0.9196 0.2189; 0.5014 0.7508 0.4655; 0.5011 0.9172 0.7196; 0.8337 0.2515 0.9700; 0.6664 0.1660 0.2175; 0.6683 0.9997 0.4690; 0.8328 0.2501 0.4686; 0.6680 0.1657 0.7210; 0.8335 0.4177 0.7199; 0.6657 0.5000 0.9735; 0.8342 0.7489 0.9706; 0.8338 0.9174 0.2171; 0.6673 0.4997 0.4647; 0.8332 0.7499 0.4678; 0.6676 0.6673 0.7198; 0.8335 0.9161 0.7214", "Fe": "0.3336 0.0001 0.4704; 0.5026 0.4161 0.7177; 0.3322 0.6654 0.2228; 0.3328 0.4994 0.4739; 0.3338 0.6690 0.7161; 0.6666 0.9999 0.9696; 0.8350 0.4156 0.2186; 0.6676 0.6675 0.2185", "N": "0.0004 0.0001 0.2183; 0.1663 0.2493 0.2209; 0.9984 0.1659 0.4691; 0.1637 0.4160 0.4695; 0.9988 0.0007 0.7202; 0.1657 0.2490 0.7176; 0.9999 0.1669 0.9694; 0.1665 0.4159 0.9692; 0.0028 0.5010 0.2193; 0.1663 0.7522 0.2204; 0.9995 0.6662 0.4674; 0.1640 0.9168 0.4699; 0.9997 0.5004 0.7191; 0.1641 0.7516 0.7181; 0.0015 0.6662 0.9710; 0.1667 0.9162 0.9686; 0.3325 0.0014 0.2179; 0.4997 0.2483 0.2194; 0.3334 0.1688 0.4711; 0.5022 0.4157 0.4685; 0.3331 0.9990 0.7205; 0.5009 0.2473 0.7189; 0.3331 0.1669 0.9672; 0.4988 0.4172 0.9695; 0.3328 0.4974 0.2196; 0.4995 0.7545 0.2195; 0.3337 0.6694 0.4697; 0.5025 0.9167 0.4696; 0.3300 0.4984 0.7193; 0.5027 0.7517 0.7190; 0.3328 0.6657 0.9692; 0.4979 0.9157 0.9690; 0.6670 0.0002 0.2198; 0.8336 0.2475 0.2180; 0.6676 0.1660 0.4694; 0.8328 0.4163 0.4693; 0.6681 0.9998 0.7188; 0.8331 0.2510 0.7206; 0.6665 0.1691 0.9691; 0.8335 0.4182 0.9692; 0.6631 0.4977 0.2186; 0.8355 0.7511 0.2180; 0.6671 0.6660 0.4692; 0.8333 0.9157 0.4681; 0.6689 0.5015 0.7196; 0.8341 0.7502 0.7205; 0.6661 0.6667 0.9692; 0.8352 0.9154 0.9704"}}, "notes_on_the_results": {"doubts": ["In the wurtzite phase our DFT code warned of lower_energy_magnetic_state.", "In images of the route by the layered hexagonal structure, our DFT code warned of changed_order, lost_moment and lower_energy_magnetic_state.", "The search for electronic states lowered the top of the route by the layered hexagonal structure by 0.55 eV a cell in LDA. The lower energy is used, but the atoms weren't relaxed again in that state.", "In the top of the route by the layered hexagonal structure our DFT code warned of changed_order.", "The cell's net moment differs between the top of the route by the layered hexagonal structure and the wurtzite phase, at 4 against 32 μB in LDA, so the energy between them includes a change of spins.", "In LDA the top of the route by the layered hexagonal structure and the wurtzite phase ended in unlike magnetic orders, so the energy between them can be far from that within either order.", "In the free path's top our DFT code warned of lower_energy_magnetic_state.", "The cell's net moment differs between the free path's top and the wurtzite phase, at 36 against 39 μB in PBEsol and 35 against 32 μB in LDA, so the energy between them includes a change of spins."]}, "run_times": ["one route's r²SCAN+rVV10 relaxations and elastic bands in our DFT code, with starts and steps from PET-MAD (96 atoms): 2,123 s on 8 vCPUs (AMD EPYC 9755).", "a search for paths with PET-MAD, and its r²SCAN+rVV10 saddles in our DFT code, 2 runs (96 atoms): 3,093 to 6,025 s each on 16 vCPUs (AMD EPYC 9755, Intel Xeon 6975P-C).", "r²SCAN+rVV10 single points in our DFT code, with a search for lower electronic states and Bader charges (96 atoms): 1,954 s on 8 vCPUs (AMD EPYC 9755).", "the phases, bands and saddle relaxed again in r²SCAN, in our DFT code, with steps from PET-MAD (96 atoms): 1,536 s on 8 vCPUs (AMD EPYC 9755).", "r²SCAN single points in our DFT code, with a search for lower electronic states (96 atoms): 1,761 s on 8 vCPUs (AMD EPYC 9755).", "the phases, bands and saddle relaxed again in PBEsol, in our DFT code, with steps from PET-MAD (96 atoms): 5,071 s on 8 vCPUs (AMD EPYC 9755).", "PBEsol single points in our DFT code, with a search for lower electronic states (96 atoms): 2,909 s on 8 vCPUs (AMD EPYC 9755).", "the phases, bands and saddle relaxed again in LDA, in our DFT code, with steps from PET-MAD (96 atoms): 11,549 s on 8 vCPUs (AMD EPYC 9755).", "LDA single points in our DFT code, with a search for lower electronic states (96 atoms): 2,970 s on 8 vCPUs (AMD EPYC 9755).", "HSE06 single points in our DFT code, with a search for lower electronic states (96 atoms): 128 s on one H100.", "r²SCAN+rVV10 single points in our DFT code, with a search for lower electronic states and Berry phases (96 atoms): 2,262 s on 8 vCPUs (AMD EPYC 9755).", "r²SCAN single points in our DFT code, with a search for lower electronic states and Berry phases (96 atoms): 2,095 s on 8 vCPUs (AMD EPYC 9755).", "PBEsol single points in our DFT code, with a search for lower electronic states and Berry phases (96 atoms): 2,341 s on 8 vCPUs (AMD EPYC 9755).", "LDA single points in our DFT code, with a search for lower electronic states and Berry phases (96 atoms): 5,323 s on 8 vCPUs (AMD EPYC 9755)."]}